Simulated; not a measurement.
{"material": "amorphous SiO₂/largely crystalline HfO₂ with an oxide layer of 75% Gd and 25% Ca", "family": "dipole layers between amorphous silica and largely crystalline hafnia", "design": {"dopant": "Gd", "codopant": "Ca", "share": 25}, "added_cations_1e14_per_cm2": {"Ca": 1.81, "Gd": 5.44}, "method": "Learned potentials made this structure. NEP89 quenched the two films, and PET-MAD relaxed them, and then, with every mass set to 25 u, melted the middle of the stack at 5000 K, held it at 3200 K for 4.5 ps, cooled it to 1400 K in 9 ps and then to 100 K, and relaxed it. r²SCAN in VASP at 420 eV (PAW, Γ point, dipole correction) then relaxed it for up to 12 steps, towards 0.12 eV/Å. Atoms tagged 0 stayed where the potentials put them, and those tagged 2 moved as one body. A threshold shift is the vacuum step of a blank, which is the same stack with a layer of HfO₂, less this stack's. The learned potential is poor for open 4f shells, so it melted Y in place of Gd, and only the DFT relaxation tells the two apart. There Gd is trivalent, with its 4f electrons held in the core, so their levels are left out of the gap. Our DFT code has no PAW file of Eu, Gd or Yb with 4f in the core, so VASP calculated these cells. The undoped ones are our DFT code's.", "check_against_measurements": "This method missed its check: for six elements, differences between mean shifts were 0.32 V off, where 0.25 was allowed and predicting no change gives 0.44. That supports a large change's direction, and not its size. The other quantities are unchecked. No measured shift was compared for Ca. Measured with Gd alone, in other stacks: about −0.35 V from a cap of unknown dose, though +0.11 V without the gate's silicon overlayer (Caraveo-Frescas et al., Applied Physics Letters, 2012).", "limits": "There is no silicon channel, gate metal or fixed charge, and the layer was put at the interface by hand. The potentials have no explicit long-range electrostatics. PET-MAD's energies favour large dipoles more than r²SCAN's do, so it probably exaggerates differences between layers. The slab's free faces can set its gap. The melt's height is fixed by an assumed volume for each oxide, which the added thickness mostly repeats.", "note": "This is one small glass. Its step scatters from glass to glass by 0.6 to 1.2 V, depending on the layer, so only the mean of many is a prediction. A state's shares are of its weight inside VASP's PAW spheres, and another division would give other shares.", "zero_of_the_shifts": "The blank only adds HfO₂ to HfO₂, which should shift nothing, yet its vacuum step lies 0.26 ± 0.05 V from that of the stack with no layer, for an unknown cause. So the zero of these shifts is unsure by about that much, and those from the blank were mostly more negative than the measured ones.", "threshold_shift_of_all_cells_V": {"mean": -0.67, "standard_error": 0.079, "cells": 127, "mean_from_the_stack_with_no_layer": -0.409}, "r2SCAN": {"vacuum_step_hafnia_less_silica_eV": -0.001, "slab_gap_eV": 3.791, "highest_filled_state_shares": {"Si": 0.0, "O": 0.9, "Hf": 0.08, "Gd": 0.02, "Ca": 0.0}, "lowest_empty_state_shares": {"Si": 0.21, "O": 0.45, "Hf": 0.03, "Gd": 0.3, "Ca": 0.01}, "threshold_shift_V": -2.091, "largest_force_left_eV_per_angstrom": 0.056, "dopants": {"Ca": {"effective_coordination_number": 4.49, "oxygen_bond_angstrom": 2.371, "share_of_its_oxygens_on_Si": 0.7, "share_of_its_oxygens_on_Hf": 0.2}, "Gd": {"effective_coordination_number": 4.8, "oxygen_bond_angstrom": 2.245, "share_of_its_oxygens_on_Si": 0.52, "share_of_its_oxygens_on_Hf": 0.43}}, "Si_O_Si_bridges": 38, "oxygens_on_one_Si": 19, "O_O_bonds": 0}, "structure_from_the_learned_potentials": {"cell_angstrom": [10.5, 10.5, 29.0], "elements": "Si O Si Si Si O O O O Si O O Si O O O O O Si O O Si O O Si Si O Si O Si O O O O Si O O Si O Si O O O Si Si O Si Si Si O Si O O O Si O O O O O O O O Si O O O O O Si O O O Hf Hf Hf Hf Hf Hf O Hf O Hf O O O O O Hf Hf O O O O Hf O O O Hf O O O O O Hf O O O O Hf Hf Hf Hf O O O O O O O O Hf O Hf O O O Hf O O O O Hf O O O O Hf O Hf O O Hf O O O Gd O O Ca Gd O O Gd Gd O Ca Gd Gd O O O O", "tags": "1111011000111011111000110010011000100100011110010011110001100100001101111212212111112121222112222111121212112122121122111121122111221122222212221111111111111111111", "positions_angstrom": [[0.209, 8.217, 11.126], [9.698, 7.782, 9.934], [6.62, 9.605, 11.312], [2.643, 7.902, 9.332], [8.864, 7.868, 6.334], [9.875, 0.378, 13.73], [6.402, 8.052, 15.098], [5.533, 2.681, 6.672], [7.373, 4.471, 6.032], [2.384, 2.802, 8.887], [10.204, 7.497, 12.448], [9.233, 3.969, 10.275], [3.326, 4.419, 16.586], [10.433, 10.126, 8.563], [5.92, 8.895, 12.574], [8.999, 1.46, 9.704], [0.044, 9.828, 11.368], [3.316, 1.609, 9.737], [8.194, 7.554, 9.417], [9.747, 3.645, 5.383], [7.304, 3.575, 8.476], [9.928, 2.061, 5.763], [2.608, 5.4, 15.521], [7.936, 10.466, 11.824], [4.35, 5.27, 8.792], [6.373, 3.944, 7.182], [3.39, 9.365, 9.423], [0.784, 9.171, 7.55], [3.167, 4.187, 8.672], [9.638, 6.277, 13.398], [1.008, 2.817, 9.77], [6.188, 0.344, 5.653], [8.029, 0.079, 7.498], [1.421, 7.861, 8.236], [10.017, 2.563, 10.353], [2.064, 2.247, 7.424], [4.922, 0.519, 8.006], [6.916, 1.705, 14.487], [10.311, 8.581, 6.414], [8.949, 4.845, 6.164], [3.718, 6.763, 8.871], [8.779, 8.982, 16.643], [7.608, 0.544, 15.3], [8.458, 4.611, 9.006], [4.257, 0.253, 9.446], [1.906, 10.106, 6.867], [2.13, 1.106, 6.291], [9.525, 0.301, 12.2], [5.07, 1.144, 6.506], [5.334, 5.141, 7.523], [5.363, 7.935, 13.832], [5.242, 6.398, 13.32], [5.428, 0.075, 10.612], [7.82, 5.974, 9.619], [7.746, 10.481, 5.893], [3.649, 1.097, 5.707], [9.071, 6.394, 5.659], [5.166, 5.053, 10.158], [4.674, 3.64, 16.134], [9.815, 1.931, 7.392], [0.899, 1.515, 5.292], [3.915, 8.492, 14.318], [9.45, 4.824, 7.722], [9.256, 0.728, 8.331], [8.181, 7.773, 7.819], [7.981, 8.925, 5.453], [0.335, 5.165, 13.346], [7.686, 2.806, 13.682], [8.751, 1.072, 5.176], [9.336, 3.214, 16.77], [7.134, 8.514, 10.196], [9.983, 1.913, 11.834], [1.942, 6.353, 20.186], [6.993, 9.138, 23.395], [6.822, 9.51, 16.548], [8.743, 6.554, 22.296], [5.241, 1.303, 22.294], [3.55, 0.291, 19.623], [5.241, 6.552, 22.298], [8.464, 3.917, 19.74], [3.657, 4.262, 19.805], [3.562, 2.377, 18.975], [0.13, 10.074, 19.762], [2.903, 0.765, 14.98], [1.74, 10.433, 23.765], [6.708, 8.408, 18.244], [10.496, 5.146, 21.817], [1.647, 1.096, 20.192], [10.492, 9.141, 23.396], [1.741, 6.553, 22.301], [10.489, 10.395, 21.812], [9.577, 6.907, 14.897], [0.16, 0.592, 18.08], [3.49, 10.39, 21.81], [10.492, 3.889, 23.398], [6.993, 2.416, 22.006], [1.74, 2.739, 23.822], [5.751, 3.709, 19.542], [6.803, 9.788, 19.727], [3.47, 5.164, 18.041], [8.752, 6.361, 20.188], [8.743, 7.99, 23.823], [10.359, 3.502, 18.036], [5.241, 10.431, 23.767], [7.292, 2.294, 19.191], [10.493, 7.671, 22.006], [2.844, 0.452, 17.649], [8.869, 9.107, 19.727], [8.74, 10.432, 23.771], [3.316, 7.556, 19.294], [8.743, 1.303, 22.296], [3.492, 9.139, 23.394], [3.127, 9.3, 15.971], [1.742, 7.993, 23.824], [5.473, 1.016, 20.185], [4.946, 10.291, 16.448], [6.994, 10.389, 21.81], [3.491, 7.665, 22.009], [4.686, 9.103, 19.669], [8.599, 1.152, 20.21], [10.15, 2.086, 15.904], [4.039, 1.649, 16.308], [10.491, 2.423, 22.003], [1.474, 2.206, 18.364], [0.074, 6.248, 18.068], [6.993, 7.666, 22.007], [8.739, 5.181, 23.768], [10.373, 4.936, 19.61], [6.955, 0.47, 18.155], [1.831, 2.892, 13.342], [5.242, 2.739, 23.82], [3.488, 5.138, 21.814], [6.928, 5.357, 19.602], [1.603, 3.779, 19.77], [6.989, 5.14, 21.812], [3.491, 2.416, 22.007], [5.24, 5.18, 23.77], [3.49, 3.887, 23.398], [8.743, 2.74, 23.824], [1.739, 1.305, 22.292], [1.946, 9.105, 19.633], [5.242, 7.99, 23.821], [6.992, 3.887, 23.396], [1.742, 5.182, 23.777], [7.383, 5.846, 17.767], [7.889, 2.77, 17.321], [6.133, 4.868, 12.077], [5.331, 1.628, 14.473], [4.473, 3.615, 12.605], [2.723, 4.962, 13.26], [10.211, 3.075, 13.918], [2.369, 3.046, 16.719], [8.163, 5.696, 13.031], [8.757, 7.511, 18.228], [10.123, 10.398, 15.835], [1.763, 7.776, 10.735], [7.51, 5.838, 15.422], [3.51, 1.786, 12.976], [0.885, 6.68, 16.099], [1.198, 8.846, 15.735], [5.011, 6.264, 20.091], [3.129, 7.83, 17.354], [9.286, 4.402, 15.69]]}, "structure_after_r2SCAN": {"cell_angstrom": [10.5, 10.5, 29.0], "elements": "Si O Si Si Si O O O O Si O O Si O O O O O Si O O Si O O Si Si O Si O Si O O O O Si O O Si O Si O O O Si Si O Si Si Si O Si O O O Si O O O O O O O O Si O O O O O Si O O O Hf Hf Hf Hf Hf Hf O Hf O Hf O O O O O Hf Hf O O O O Hf O O O Hf O O O O O Hf O O O O Hf Hf Hf Hf O O O O O O O O Hf O Hf O O O Hf O O O O Hf O O O O Hf O Hf O O Hf O O O Gd O O Ca Gd O O Gd Gd O Ca Gd Gd O O O O", "tags": "1111011000111011111000110010011000100100011110010011110001100100001101111212212111112121222112222111121212112122121122111121122111221122222212221111111111111111111", "positions_angstrom": [[0.194, 8.203, 11.115], [9.711, 7.743, 9.905], [6.622, 9.597, 11.309], [2.642, 7.9, 9.339], [8.864, 7.868, 6.334], [9.906, 0.312, 13.682], [6.437, 7.943, 15.06], [5.533, 2.681, 6.672], [7.373, 4.471, 6.032], [2.384, 2.802, 8.887], [10.153, 7.493, 12.425], [9.239, 3.967, 10.27], [3.401, 4.289, 16.595], [10.433, 10.126, 8.563], [5.932, 8.867, 12.558], [8.976, 1.471, 9.689], [0.007, 9.815, 11.3], [3.312, 1.606, 9.72], [8.196, 7.546, 9.415], [9.747, 3.645, 5.383], [7.304, 3.575, 8.476], [9.928, 2.061, 5.763], [2.758, 5.278, 15.5], [7.926, 10.477, 11.79], [4.35, 5.27, 8.792], [6.373, 3.944, 7.182], [3.382, 9.369, 9.427], [0.784, 9.171, 7.55], [3.167, 4.187, 8.672], [9.671, 6.303, 13.449], [0.997, 2.819, 9.746], [6.188, 0.344, 5.653], [8.029, 0.079, 7.498], [1.421, 7.861, 8.236], [10.015, 2.554, 10.346], [2.064, 2.247, 7.424], [4.922, 0.519, 8.006], [6.966, 1.671, 14.555], [10.311, 8.581, 6.414], [8.949, 4.845, 6.164], [3.718, 6.763, 8.871], [8.8, 8.963, 16.638], [7.648, 0.439, 15.257], [8.46, 4.609, 9.008], [4.258, 0.252, 9.448], [1.906, 10.106, 6.867], [2.13, 1.106, 6.291], [9.517, 0.287, 12.174], [5.07, 1.144, 6.506], [5.334, 5.141, 7.523], [5.4, 7.865, 13.803], [5.322, 6.337, 13.234], [5.433, 0.067, 10.603], [7.812, 5.968, 9.611], [7.746, 10.481, 5.893], [3.649, 1.097, 5.707], [9.071, 6.394, 5.659], [5.166, 5.025, 10.145], [4.758, 3.503, 16.197], [9.815, 1.931, 7.392], [0.899, 1.515, 5.292], [3.936, 8.372, 14.277], [9.45, 4.824, 7.722], [9.256, 0.728, 8.331], [8.181, 7.773, 7.819], [7.981, 8.925, 5.453], [0.525, 5.37, 13.614], [7.732, 2.792, 13.765], [8.751, 1.072, 5.176], [9.431, 3.142, 16.744], [7.149, 8.515, 10.186], [9.979, 1.902, 11.817], [1.91, 6.187, 20.117], [7.01, 8.949, 23.307], [6.853, 9.42, 16.506], [8.76, 6.365, 22.208], [5.258, 1.114, 22.205], [3.589, 0.082, 19.556], [5.258, 6.363, 22.209], [8.496, 3.764, 19.636], [3.731, 4.052, 19.765], [3.626, 2.186, 18.869], [0.196, 9.895, 19.684], [2.944, 0.688, 14.957], [1.757, 10.244, 23.676], [6.744, 8.311, 18.185], [10.513, 4.957, 21.728], [1.69, 0.911, 20.117], [10.509, 8.952, 23.308], [1.758, 6.364, 22.212], [10.506, 10.206, 21.723], [9.414, 6.941, 14.913], [0.194, 0.471, 18.036], [3.507, 10.201, 21.721], [10.509, 3.7, 23.309], [7.01, 2.227, 21.917], [1.756, 2.55, 23.733], [5.803, 3.541, 19.461], [6.885, 9.684, 19.649], [3.499, 5.036, 18.055], [8.78, 6.193, 20.105], [8.76, 7.801, 23.735], [10.427, 3.34, 18.035], [5.258, 10.242, 23.678], [7.342, 2.178, 19.087], [10.51, 7.482, 21.917], [2.841, 0.283, 17.578], [8.93, 8.963, 19.64], [8.757, 10.243, 23.682], [3.345, 7.355, 19.215], [8.76, 1.114, 22.207], [3.509, 8.95, 23.306], [3.147, 9.166, 15.952], [1.759, 7.804, 23.736], [5.48, 0.823, 20.118], [4.963, 10.164, 16.4], [7.011, 10.2, 21.722], [3.508, 7.476, 21.92], [4.688, 8.908, 19.577], [8.543, 0.966, 20.13], [10.218, 2.05, 15.815], [4.08, 1.518, 16.332], [10.508, 2.234, 21.914], [1.533, 2.043, 18.323], [0.152, 6.067, 17.993], [7.01, 7.476, 21.918], [8.756, 4.992, 23.679], [10.49, 4.807, 19.551], [6.967, 0.376, 18.066], [1.891, 2.945, 13.236], [5.259, 2.55, 23.732], [3.505, 4.949, 21.726], [6.974, 5.202, 19.545], [1.69, 3.599, 19.722], [7.006, 4.95, 21.724], [3.508, 2.227, 21.918], [5.257, 4.991, 23.682], [3.507, 3.698, 23.309], [8.76, 2.551, 23.735], [1.756, 1.116, 22.204], [1.969, 8.915, 19.533], [5.259, 7.801, 23.732], [7.009, 3.698, 23.307], [1.759, 4.993, 23.688], [7.366, 5.706, 17.702], [7.954, 2.681, 17.202], [6.247, 4.759, 12.037], [5.384, 1.584, 14.524], [4.608, 3.544, 12.637], [2.927, 4.996, 13.27], [10.288, 3.148, 13.894], [2.41, 2.94, 16.693], [8.353, 5.478, 12.983], [8.808, 7.353, 18.109], [10.199, 10.298, 15.792], [1.753, 7.775, 10.733], [7.472, 5.641, 15.411], [3.559, 1.724, 13.002], [0.872, 6.448, 15.941], [1.246, 8.677, 15.65], [5.041, 6.071, 20.035], [3.206, 7.699, 17.293], [9.464, 4.424, 15.756]]}, "run_times": ["melt and quench of 2 cells with the learned potential PET-MAD, 64 runs (163 atoms): 2,271 to 5,568 s each on 4 vCPUs (AMD EPYC, Intel Xeon).", "r²SCAN relaxation in VASP, 127 runs (163 atoms): 936 to 10,244 s each on 16 vCPUs (AMD EPYC, Intel Xeon).", "HSE06 single point in VASP, 4 runs (163 atoms): 1,462 to 2,427 s each on 16 vCPUs (AMD EPYC, Intel Xeon)."]}